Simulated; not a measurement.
{"material": "amorphous La₈₂Al₁₈ oxynitride with 22% N", "family": "amorphous high-κ oxides", "design": {"base": "La", "second": "Al", "second_percent": 18, "third": null, "third_percent": 0, "fourth": null, "fourth_percent": 0, "nitrogen": 22}, "nominal_atomic_percent": {"Al": 7.66, "La": 34.87, "N": 12.64, "O": 44.83}, "method": "One cell of this glass, which learned potentials quenched from the melt and DFT then relaxed. One cell's values scatter about the glass's. Springs kept the hot anions from pairing. So fast a quench leaves more disorder than a real glass has, and the composition may really crystallise or unmix. VASP then calculated the cells in r²SCAN+rVV10 at one k-point, without spin. A cell counts as relaxed if no force is over 0.15 eV/Å. A learned potential proposes how the ions follow a strain or a field, and directions in which it slides are pinned. That can leave one cell's modulus a fifth too high. The moduli are Voigt's averages, an upper bound. Neighbours are counted within 1.32 times the cation's usual distance to its three nearest anions, and their means are over the cations. The mean bond length averages each kind of bond's median. The formation energy is from the elements' crystals and molecules, whose runs had their own cutoff and k-meshes, with no correction. The electrons' responses are plain r²SCAN's. The spectrum is of independent electrons on a finer mesh, with the empty bands raised by HSE06's shift. Tauc's line is fitted where α is 30,000 to 200,000 per cm, and no gap is given where it ends well below the cells' lowest transitions. The index is at 633 nm, from ε∞ in a finite field, with that spectrum's dispersion.", "check_against_measurements": {"summary": "Against measurements on dense films and bulk glasses of oxides and oxynitrides, this method's mean error, and its root-mean-square error in a change, were: density 1% low and 5% (45 cases); Young's modulus 18% low and 21% (29 cases); index 1% high and 3% (34 cases); dielectric constant κ 3% low and 37% (76 cases); Tauc gap 13% low and 23% (31 cases, and 1 with no value). Over amorphous materials of all sorts, they were 1% high and 2% for 50 bond lengths, and 1% high and 13% for 53 coordination numbers. No formation energy or thermal conductivity was compared.", "properties": {"density": {"bar": "met", "least_change_taken_as_resolved": "12%"}, "Young's modulus": {"bar": "missed, with an error in a change of 21% (23% among films), against a bar of 11% and 64% for predicting no change", "least_change_taken_as_resolved": "26%"}, "refractive index": {"bar": "missed, with an error in a change of 4.1% among films, against a bar of 3.5% and 19% for predicting no change", "least_change_taken_as_resolved": "7%"}, "dielectric constant κ": {"bar": "missed, with an error in a change of 37% (45% among films), against a bar of 15% and 90% for predicting no change", "least_change_taken_as_resolved": "57%"}, "Tauc gap": {"bar": "missed, with an error in a change of 23%, against a bar of 9% and 39% for predicting no change", "least_change_taken_as_resolved": "26%"}, "mean bond length": {"bar": "missed, with an error in a change of 2.7% among films, against a bar of 2% and 22% for predicting no change", "least_change_taken_as_resolved": "4%"}, "mean coordination number": {"bar": "missed, with an error in a change of 13% (15% among films), against a bar of 10% and 69% for predicting no change", "least_change_taken_as_resolved": "17%"}}}, "known_limit": "In the comparison with measurements, five of nine films with much La or Zr had a calculated κ of 1.6 to 1.8 times the measured one, though two of LaLuO₃ had a third too little. So a rise in κ that comes from adding either may not be real.", "atoms_in_the_cell": {"Al": 7, "La": 35, "N": 12, "O": 45}, "density_g_per_cm3": 5.972, "youngs_modulus_gpa": 81.193, "mean_coordination": 5.786, "mean_bond_length_angstrom": 2.405, "formation_energy_ev_per_atom": -3.087, "static_dielectric_constant": 25.835, "refractive_index": 2.225, "tauc_gap_ev": 3.257, "bulk_modulus_gpa": 79.962, "shear_modulus_gpa": 30.506, "electronic_dielectric_constant": 4.691, "hse06_gap_between_levels_at_gamma_ev": 3.276, "failures": [], "structure_from_the_learned_potential": {"cubic_cell_side_angstrom": 11.834, "positions_angstrom": {"Al": [[6.12, 10.478, 7.884], [5.179, 3.006, 7.482], [1.547, 0.208, 3.09], [6.224, 4.46, 5.746], [10.754, 10.513, 2.641], [4.496, 7.971, 1.476], [0.86, 10.117, 5.438]], "La": [[9.51, 3.93, 11.27], [8.797, 9.736, 5.723], [3.444, 0.333, 8.233], [4.954, 9.519, 10.528], [6.904, 6.228, 0.038], [11.365, 6.741, 5.608], [11.367, 10.6, 8.275], [2.319, 4.271, 7.842], [10.655, 2.148, 5.209], [7.483, 9.94, 2.106], [0.755, 4.869, 2.413], [11.523, 1.505, 1.126], [9.058, 11.338, 11.058], [5.629, 6.873, 8.019], [8.103, 1.035, 7.956], [7.927, 1.826, 1.96], [6.093, 1.902, 10.668], [8.706, 8.161, 9.469], [4.592, 3.965, 2.045], [6.189, 1.139, 4.881], [4.402, 9.86, 4.905], [2.666, 6.506, 11.362], [2.352, 2.866, 11.055], [8.729, 4.896, 7.528], [3.084, 6.267, 5.13], [1.648, 8.503, 2.593], [2.442, 8.588, 8.028], [6.34, 7.007, 4.004], [1.274, 10.255, 11.381], [11.63, 6.363, 9.343], [8.881, 4.745, 3.398], [11.475, 2.175, 8.848], [2.523, 2.293, 4.994], [10.196, 7.519, 1.245], [4.302, 0.223, 1.79]], "N": [[0.519, 8.663, 9.472], [1.738, 0.2, 1.263], [10.263, 0.898, 7.134], [3.982, 7.598, 9.566], [9.942, 3.337, 1.824], [5.916, 0.037, 9.142], [1.445, 6.363, 6.946], [6.648, 8.889, 8.649], [1.661, 4.926, 9.847], [6.902, 3.069, 6.807], [3.098, 8.791, 0.663], [3.162, 0.17, 3.933]], "O": [[0.714, 6.755, 1.079], [9.768, 6.3, 11.152], [7.012, 0.107, 0.584], [4.342, 2.143, 0.336], [8.579, 1.819, 10.22], [11.704, 2.86, 11.208], [7.097, 3.889, 0.445], [9.828, 11.762, 1.739], [4.744, 7.62, 5.915], [1.474, 10.953, 6.871], [7.092, 11.19, 6.496], [2.909, 4.203, 3.761], [5.643, 1.982, 2.809], [4.76, 6.228, 1.032], [7.917, 6.63, 2.117], [0.633, 1.732, 3.522], [10.346, 4.205, 8.993], [1.261, 6.563, 3.855], [0.334, 10.828, 3.792], [6.002, 8.621, 0.859], [2.965, 10.533, 9.8], [4.469, 10.268, 7.174], [2.134, 8.985, 4.999], [4.21, 7.921, 3.217], [9.903, 6.982, 7.615], [7.149, 5.942, 6.03], [6.114, 4.551, 4.004], [7.121, 8.978, 4.492], [8.74, 9.121, 11.77], [4.628, 4.576, 6.648], [10.542, 6.227, 3.239], [1.88, 1.9, 8.992], [11.203, 9.304, 6.007], [10.001, 4.47, 5.507], [11.571, 9.472, 1.489], [7.401, 6.028, 9.432], [11.32, 11.775, 10.487], [9.501, 9.662, 3.478], [9.132, 10.47, 8.829], [8.349, 1.714, 4.209], [5.899, 11.092, 3.326], [4.346, 1.795, 6.477], [2.502, 4.416, 0.933], [4.544, 2.97, 9.103], [0.791, 2.899, 6.474]]}}, "structure_relaxed_by_dft": {"cubic_cell_side_angstrom": 11.819, "positions_angstrom": {"Al": [[6.136, 10.453, 7.888], [5.204, 3.004, 7.46], [1.547, 0.241, 3.029], [6.241, 4.455, 5.728], [10.711, 10.474, 2.702], [4.472, 7.991, 1.48], [0.877, 10.157, 5.413]], "La": [[9.506, 3.957, 11.255], [8.738, 9.474, 5.815], [3.447, 0.331, 8.216], [4.945, 9.513, 10.522], [6.9, 6.251, 0.035], [11.369, 6.765, 5.576], [11.343, 10.618, 8.225], [2.334, 4.254, 7.857], [10.687, 2.168, 5.208], [7.512, 9.923, 2.149], [0.753, 4.827, 2.4], [11.431, 1.46, 1.123], [8.994, 11.309, 11.021], [5.626, 6.877, 8.006], [8.111, 1.02, 7.927], [7.882, 1.847, 1.937], [6.091, 1.92, 10.627], [8.718, 8.13, 9.469], [4.598, 3.948, 2.017], [6.232, 1.13, 4.878], [4.422, 9.83, 4.905], [2.655, 6.487, 11.358], [2.321, 2.802, 11.092], [8.728, 4.917, 7.498], [3.077, 6.227, 5.125], [1.634, 8.498, 2.609], [2.447, 8.573, 7.999], [6.286, 6.95, 3.93], [1.25, 10.222, 11.35], [11.646, 6.361, 9.32], [8.879, 4.723, 3.409], [11.468, 2.188, 8.851], [2.557, 2.24, 4.976], [10.186, 7.506, 1.274], [4.344, 0.191, 1.764]], "N": [[0.519, 8.664, 9.446], [1.724, 0.293, 1.197], [10.257, 0.954, 7.16], [3.985, 7.575, 9.56], [9.928, 3.366, 1.802], [5.929, 0.028, 9.137], [1.448, 6.364, 6.955], [6.658, 8.863, 8.655], [1.644, 4.911, 9.829], [6.929, 3.082, 6.814], [3.069, 8.804, 0.666], [3.144, 0.12, 3.897]], "O": [[0.7, 6.741, 1.051], [9.723, 6.312, 11.157], [6.943, 0.111, 0.592], [4.343, 2.116, 0.316], [8.568, 1.835, 10.247], [11.672, 2.85, 11.218], [7.036, 3.909, 0.48], [9.733, 11.693, 1.809], [4.704, 7.6, 5.926], [1.501, 11.0, 6.842], [7.128, 11.114, 6.498], [2.895, 4.158, 3.737], [5.608, 1.965, 2.818], [4.767, 6.252, 1.059], [7.909, 6.627, 2.108], [0.635, 1.764, 3.49], [10.348, 4.235, 8.969], [1.271, 6.539, 3.83], [0.326, 10.864, 3.78], [5.975, 8.663, 0.899], [2.969, 10.54, 9.806], [4.489, 10.238, 7.185], [2.113, 8.976, 5.001], [4.178, 7.944, 3.219], [9.813, 7.07, 7.514], [7.157, 5.95, 5.969], [6.09, 4.521, 3.987], [7.054, 8.919, 4.466], [8.699, 9.094, 11.753], [4.645, 4.566, 6.627], [10.536, 6.217, 3.257], [1.892, 1.885, 9.0], [11.212, 9.349, 6.002], [10.025, 4.485, 5.517], [11.544, 9.488, 1.507], [7.405, 5.998, 9.423], [11.261, 11.75, 10.472], [9.513, 9.54, 3.533], [9.126, 10.443, 8.808], [8.329, 1.839, 4.179], [5.932, 11.101, 3.351], [4.385, 1.78, 6.462], [2.515, 4.416, 0.912], [4.557, 2.965, 9.075], [0.83, 2.871, 6.444]]}}, "run_times": ["melt and quench on the learned potential PET-MAD-S 1.6 (with VASP's single points, to correct its pressure), 6 runs (99 to 101 atoms): 5,460 to 7,966 s each on 4 vCPUs (AMD EPYC).", "r²SCAN+rVV10 relaxation in VASP, 6 runs (99 to 101 atoms): 488 to 1,892 s each on 16 vCPUs (AMD EPYC, Intel Xeon).", "r²SCAN response to a field in VASP, 4 runs (99 to 101 atoms): 3,264 to 10,540 s each on 16 vCPUs (AMD EPYC).", "r²SCAN response to a field in VASP (again, by damped steps, as the Born charges had missed their sum rule) (101 atoms): 3,063 s on 16 vCPUs (Intel Xeon).", "r²SCAN+rVV10 force constants in VASP, 4 runs (99 to 101 atoms): 1,080 to 3,743 s each on 16 vCPUs (AMD EPYC, Intel Xeon).", "r²SCAN+rVV10 elastic constants in VASP, 6 runs (99 to 101 atoms): 2,019 to 7,042 s each on 16 vCPUs (AMD EPYC).", "HSE06 levels in VASP, 4 runs (99 to 101 atoms): 434 to 574 s each on 16 vCPUs (AMD EPYC, Intel Xeon).", "r²SCAN optical spectrum in VASP, 4 runs (99 to 101 atoms): 1,564 to 2,718 s each on 16 vCPUs (AMD EPYC)."]}